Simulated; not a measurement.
{"fragment": "Mo((CH3)3CN)2Cl2", "formula": "MoC8H18N2Cl2", "covered_by": "O*, 16 in the cell, or 9.1 a nm²", "face": "Mo(110)", "about": "Part of a network of reactions for the thermal atomic layer deposition of Mo on itself. The slab was cut from the crystal at rev-vdW-DF2's lattice (a = 3.149 Å), and is 6.7 Å thick, with its lowest 50% of atoms held. In rev-vdW-DF2's tests of this slab with Cl, CO and an adatom, a finer k-mesh than the energies' moved an energy of adsorption by up to 0.03 eV (1.5%), a wider cell (where the site was the same) by 0.02 eV (0.8%), and more held layers by 0.02 eV (0.9%), where the percentages are of those energies' mean size. ", "method": "Plane-wave PAW DFT in our DFT code. rev-vdW-DF2 made the structures and vibrations, from starts that learned potentials proposed, and r²SCAN+rVV10, optB88-vdW and RPBE are single points on those structures. optB88-vdW is close kin to rev-vdW-DF2, so their agreement shows little. RPBE has no dispersion, so it binds large fragments too weakly, to the slab and to each other. A star marks what is adsorbed. Energies are electronic, with no zero-point energy unless they say so. PET-MAD ran with D3 dispersion. The slab is Mo100, with its lowest 50 atoms held, in a cell of 1.75 nm² by 25 Å, with a dipole correction. Its k-mesh is 2×2 shifted for structures and 3×3 for energies, which are extrapolated from a Gaussian smearing of 0.2 eV. Each energy had a search for lower electronic states. rev-vdW-DF2's also tested for a magnet, and the other methods have spin only where it found one. In a bond or a structure the slab's atoms are marked (s) and the layer's (l), and z is from the slab's highest atom under the layer alone. Atoms count as bonded within 1.22 times the sum of their covalent radii plus 0.1 Å, and hollows of different stacking aren't told apart. Wavenumbers are with the slab held still, so by the reduced mass the stretch of a bond to one of its atoms is too low, by up to about half where that atom is much the lighter. The layer is held still too, so the stretch of a heavy atom's bond to one of its light atoms can be several times too low. The layer's copies are spectators, and whatever the equation names is added to them. Every structure has that same count, which stay whole on the slab but are arranged anew, and its energy is taken against the layer alone, as its own search arranged it, which needn't be the lowest way. What is added can squeeze the spectators into the rest of a small cell, which can cost more than on a wide face at this coverage. Only a metal atom that is added, bare or in a complex, may bond to spectators, and not if one of its ligands is their like. Any other bond to one counts as another species, and so as another step. Whether such a layer would form, or last at a process's temperature, isn't tested here.", "the_layer_alone_in_rev-vdW-DF2": {"copies_by_their_bonds": {"O to 3 Mo": 15, "O to 4 Mo": 1}}, "known_errors": ["Against 9 binding energies of H, O and small molecules on Ru, Rh and Ir, derived from measurements, the mean absolute error was 0.33 eV (29% of the mean size) in rev-vdW-DF2, 0.49 (43%) in r²SCAN+rVV10, 0.33 (29%) in optB88-vdW and 0.29 (25%) in RPBE. In rev-vdW-DF2, all of them were too strong. RPBE's error is mostly that of NH₃ and two alkanes, which it binds too weakly or not at all. In rev-vdW-DF2, 7 differences between them of over 0.2 eV (0.61 on average) were 25% off, and 100% had the right sign. So rev-vdW-DF2 missed our pass mark (0.2 eV and 25%, with differences under 50% off and 85% right in sign). Trends between faces are barely tested. No measured case had a halogen, a precursor or a large ligand, or was on Mo or a compound.", "In all 26 whole reactions that were checked against tabulated enthalpies (of metal halides, carbonyls and RuO₄), all four methods put the way from the gaseous precursor to the film too far uphill, by a mean 1.6 to 1.9 eV a molecule (47% to 57% of the mean size). Their spread doesn't show this error, and how it's shared among the steps is unknown.", "That check is of clean faces. Among spectators only two values were checked, water's binding among O on Ru and CO's barrier to burning among O on Rh (with 0.44 of a layer, against the measured 0.5), and the mean absolute error was 0.18 eV (20% of the mean size) in rev-vdW-DF2, 0.33 (37%) in r²SCAN+rVV10, 0.18 (21%) in optB88-vdW and 0.27 (30%) in RPBE. These are too few for a pass.", "A lower arrangement may exist. A fragment that is no step's reactant has seldom had such a start.", "Of 161 random states and tops on covered faces, a search twice as long from another seed found one lower by over 0.1 eV for 29 (18%), by 1.12 eV at most, and only a higher one for 25. It found one for 1 of the 2 that had none.", "In 14 random cases with no spin in the narrower cells, VASP's r²SCAN+rVV10 gave the saddles' heights over their two ends within 0.008 eV of this program's on average (1.0% of their mean size), and 0.04 eV at worst."], "search": "The learned potential PET-MAD relaxed 56 starts, and then 32 changes to the lowest. The starts brought the free molecule down onto the layer or into a hole in it, or took its poses from the clean face, so a lower form may lie behind a barrier. One more had DFT's state on the clean face, held while the spectators settled. Some were set aside, as it broke up (8 starts). Another learned potential relaxed the lowest again. DFT relaxed 5 of the proposed structures.", "reaction": "Mo((CH3)3CN)2Cl2(g) → Mo((CH3)3CN)2Cl2*", "its_energy_eV": {"covered": {"rev-vdW-DF2": -4.13, "r²SCAN+rVV10": -4.68, "optB88-vdW": -4.11, "RPBE": -0.43, "range": "4.25 eV, 127% of their mean size (0.57 eV without RPBE)", "signs": "agree"}, "clean": {"rev-vdW-DF2": -5.53, "r²SCAN+rVV10": -6.12, "optB88-vdW": -5.54, "RPBE": -2.32}}, "rise_from_the_clean_face_eV": {"rev-vdW-DF2": 1.41, "r²SCAN+rVV10": 1.45, "optB88-vdW": 1.43, "RPBE": 1.89, "range": "0.48 eV, 31% of their mean size (0.04 eV without RPBE)", "signs": "agree"}, "entrance": "PET-MAD pressed the molecule through the layer onto the slab and lifted it off in several ways, and DFT relaxed only the highest point of the lowest one or two, with the height of its centre held and springs that keep its bonds from stretching far, which can raise it. A point whose layer then moved by over 0.8 Å is passed over, so the easiest way in may be lower. It lay 2.8 Å from the slab, and at -0.69 eV against the free molecule in rev-vdW-DF2. So no clear barrier over the gas was seen, but the potential may hide one further in. The layer moved by up to 0.5 Å in that relaxation, so a point further in may lie higher.", "in_rev-vdW-DF2": {"bonded": "Mo to 3 Mo; N to 1 Mo (×2); Cl to 3 Mo (×2)", "bonded_on_the_clean_face": "Mo to 3 Mo; N to 1 Mo (×2); Cl to 3 Mo (×2)", "bonds_to_the_slab_Å": {"Mo1–Mo(s)": [2.56, 2.67, 2.68], "N15–Mo(s)": [2.02], "N29–Mo(s)": [2.03], "Cl30–Mo(s)": [2.57, 2.71, 2.86], "Cl31–Mo(s)": [2.56, 2.71, 2.86]}, "own_bonds_Å": {"C2–C6": 1.53, "C6–C7": 1.54, "C6–C11": 1.53, "Mo1–N15": 1.95, "C6–N15": 1.49, "C16–C20": 1.54, "C20–C21": 1.53, "C20–C25": 1.54, "Mo1–N29": 1.94, "C20–N29": 1.49, "Mo1–Cl30": 2.65, "Mo1–Cl31": 2.65}, "bader_charge_e": -1.36, "bader_charges_e": {"Mo1": 1.1, "C2": 0.0, "C6": 0.34, "C7": 0.01, "C11": 0.02, "N15": -1.11, "C16": 0.0, "C20": 0.34, "C21": 0.01, "C25": 0.01, "N29": -1.11, "Cl30": -0.54, "Cl31": -0.54}, "work_function_eV": {"the_layer_alone": 5.62, "with_it": 4.82}, "wavenumbers_cm-1": "41 58 72 81 98 109 112 121 140 159 168 182 189 192 198 201 205 214 220 232 252 261 275 284 287 293 295 362 375 380 394 488 494 501 523 594 630 774 779 889 891 899 900 921 925 934 941 993 996 1000 1004 1140 1146 1183 1187 1201 1204 1328 1331 1338 1344 1364 1372 1404 1408 1412 1417 1421 1426 1435 1438 1441 1450 1450 1458 2850 2863 2925 2939 2959 2962 2969 2972 2993 3001 3008 3011 3024 3026 3031 3038 3059 3071", "to_the_nearest_spectators_Å": ["H26–O(l) 2.11", "H13–O(l) 2.31", "H3–O(l) 2.52"], "structure_Å": "Mo1 0.00 0.00 1.90; C2 -1.09 -4.03 2.91; H3 -2.11 -3.76 2.59; H4 -0.63 -4.68 2.14; H5 -1.18 -4.66 3.81; C6 -0.25 -2.80 3.19; C7 -0.94 -2.00 4.31; H8 -0.91 -2.58 5.25; H9 -0.43 -1.04 4.51; H10 -1.99 -1.80 4.07; C11 1.16 -3.20 3.65; H12 1.73 -2.32 3.99; H13 1.72 -3.70 2.85; H14 1.08 -3.90 4.50; N15 -0.14 -1.94 1.98; C16 1.54 1.26 4.36; H17 0.83 2.08 4.19; H18 2.07 1.47 5.30; H19 0.98 0.32 4.52; C20 2.54 1.11 3.21; C21 3.27 2.44 3.01; H22 4.02 2.36 2.20; H23 2.57 3.25 2.76; H24 3.82 2.72 3.92; C25 3.55 0.00 3.56; H26 4.35 -0.07 2.82; H27 4.01 0.23 4.54; H28 3.05 -0.97 3.63; N29 1.79 0.74 1.98; Cl30 -0.70 2.56 1.98; Cl31 -2.65 -0.17 1.98; Mo(s) -1.14 0.81 -0.24; Mo(s) -0.38 -1.82 -0.02; Mo(s) 1.59 0.97 -0.03; Mo(s) -2.07 3.42 -0.01; Mo(s) 0.70 3.47 -0.15; Mo(s) -3.91 0.83 -0.01; Mo(s) -3.03 -1.80 -0.15; O(l) 5.42 0.09 1.01; O(l) 1.73 -5.12 1.03; O(l) -3.49 -5.21 1.06"}, "doubts": ["Some of these results are doubtful; see the notes after them."], "notes_on_the_results": {"doubts": ["In rev-vdW-DF2 1 of 5 starts of Mo((CH3)3CN)2Cl2* didn't stay as they were. The lowest of those became Mo((CH3)3CN)2Cl* + Cl*, 0.02 eV below the given state, which may be short-lived.", "On PET-MAD 8 of 56 starts of Mo((CH3)3CN)2Cl2* broke up, so it may split where it reaches the slab, as most of those starts put it in a ready hole in the layer. Its state is only the lowest that stayed whole.", "In rev-vdW-DF2 1 of 5 starts of Mo((CH3)3CN)2Cl2* on the clean face didn't stay as they were. The lowest of those became Mo((CH3)3CN)2Cl* + Cl*, 0.01 eV below the given state, which may be short-lived.", "On PET-MAD 58 of 112 starts of Mo((CH3)3CN)2Cl2* on the clean face broke up, so it may split as it lands. Its state is only the lowest that stayed whole."]}, "run_times": ["a search for a fragment's layers with the learned potential PET-MAD (137 atoms): 3,365 s on 16 vCPUs (AMD EPYC).", "anneals by molecular dynamics, and relaxations with a learned potential, and not DFT (116 atoms): 121 s on one shared H100.", "relaxations with a learned potential, and not DFT, 2 runs (116 to 147 atoms): 1 to 2 s each on one shared H100.", "rev-vdW-DF2 relaxation of a slab in our DFT code, 9 runs (116 to 147 atoms): 97 to 2,212 s each on 16 vCPUs (AMD EPYC, Intel Xeon).", "rev-vdW-DF2 single point on a slab in our DFT code, with a search for lower electronic states, 4 runs (116 atoms): 46 to 705 s each on 16 vCPUs (AMD EPYC).", "a search for a fragment's poses with the learned potential PET-MAD (131 atoms): 2,173 s on 16 vCPUs (AMD EPYC).", "a search for a fragment's poses among spectators with the learned potential PET-MAD (147 atoms): 2,333 s on 16 vCPUs (Intel Xeon).", "a search for spectators' places around a held fragment with the learned potential PET-MAD (147 atoms): 251 s on 16 vCPUs (Intel Xeon).", "r²SCAN+rVV10 single point on a slab in our DFT code, with a search for lower electronic states, 4 runs (116 to 147 atoms): 399 to 1,088 s each on 16 vCPUs (AMD EPYC, Intel Xeon).", "optB88-vdW single point on a slab in our DFT code, with a search for lower electronic states, 4 runs (116 to 147 atoms): 96 to 282 s each on 16 vCPUs (AMD EPYC, Intel Xeon).", "RPBE single point on a slab in our DFT code, with a search for lower electronic states, 4 runs (116 to 147 atoms): 96 to 162 s each on 16 vCPUs (AMD EPYC, Intel Xeon).", "a run of our DFT code that needed more memory, 3 runs (116 to 147 atoms): 292 to 1,004 s each on 16 vCPUs (AMD EPYC, Intel Xeon).", "rev-vdW-DF2 single point on a slab in our DFT code, with a search for lower electronic states, 3 runs (116 to 147 atoms): 322 to 568 s each on 32 vCPUs (AMD EPYC, Intel Xeon).", "rev-vdW-DF2 force constants of an adsorbate by finite differences in our DFT code, 6 runs (147 atoms): 1,269 to 3,861 s each on 16 vCPUs (AMD EPYC, Intel Xeon).", "rev-vdW-DF2 relaxation with a molecule's height held in our DFT code, with the learned potential PET-MAD choosing the steps, 2 runs (147 atoms): 674 to 3,453 s each on 16 vCPUs (AMD EPYC, Intel Xeon)."]}